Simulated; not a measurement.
{"material": "amorphous Hf₆₁Zr₃₉ oxide", "family": "amorphous high-κ oxides", "design": {"base": "Zr", "second": "Hf", "second_percent": 61, "third": null, "third_percent": 0, "fourth": null, "fourth_percent": 0, "nitrogen": 0}, "nominal_atomic_percent": {"Hf": 20.33, "O": 66.67, "Zr": 13.0}, "method": "One cell of this glass, which learned potentials quenched from the melt and DFT then relaxed. One cell's values scatter about the glass's. Springs kept the hot anions from pairing. So fast a quench leaves more disorder than a real glass has, and the composition may really crystallise or unmix. VASP then calculated the cells in r²SCAN+rVV10 at one k-point, without spin. A cell counts as relaxed if no force is over 0.15 eV/Å. A learned potential proposes how the ions follow a strain or a field, and directions in which it slides are pinned. That can leave one cell's modulus a fifth too high. The moduli are Voigt's averages, an upper bound. Neighbours are counted within 1.32 times the cation's usual distance to its three nearest anions, and their means are over the cations. The mean bond length averages each kind of bond's median. The formation energy is from the elements' crystals and molecules, whose runs had their own cutoff and k-meshes, with no correction. The electrons' responses are plain r²SCAN's. The spectrum is of independent electrons on a finer mesh, with the empty bands raised by HSE06's shift. Tauc's line is fitted where α is 30,000 to 200,000 per cm, and no gap is given where it ends well below the cells' lowest transitions. The index is at 633 nm, from ε∞ in a finite field, with that spectrum's dispersion.", "check_against_measurements": {"summary": "Against measurements on dense films and bulk glasses of oxides and oxynitrides, this method's mean error, and its root-mean-square error in a change, were: density 1% low and 5% (45 cases); Young's modulus 18% low and 21% (29 cases); index 1% high and 3% (34 cases); dielectric constant κ 3% low and 37% (76 cases); Tauc gap 13% low and 23% (31 cases, and 1 with no value). Over amorphous materials of all sorts, they were 1% high and 2% for 50 bond lengths, and 1% high and 13% for 53 coordination numbers. No formation energy or thermal conductivity was compared.", "properties": {"density": {"bar": "met", "least_change_taken_as_resolved": "12%"}, "Young's modulus": {"bar": "missed, with an error in a change of 21% (23% among films), against a bar of 11% and 64% for predicting no change", "least_change_taken_as_resolved": "26%"}, "refractive index": {"bar": "missed, with an error in a change of 4.1% among films, against a bar of 3.5% and 19% for predicting no change", "least_change_taken_as_resolved": "7%"}, "dielectric constant κ": {"bar": "missed, with an error in a change of 37% (45% among films), against a bar of 15% and 90% for predicting no change", "least_change_taken_as_resolved": "57%"}, "Tauc gap": {"bar": "missed, with an error in a change of 23%, against a bar of 9% and 39% for predicting no change", "least_change_taken_as_resolved": "26%"}, "mean bond length": {"bar": "missed, with an error in a change of 2.7% among films, against a bar of 2% and 22% for predicting no change", "least_change_taken_as_resolved": "4%"}, "mean coordination number": {"bar": "missed, with an error in a change of 13% (15% among films), against a bar of 10% and 69% for predicting no change", "least_change_taken_as_resolved": "17%"}}}, "known_limit": "In the comparison with measurements, five of nine films with much La or Zr had a calculated κ of 1.6 to 1.8 times the measured one, though two of LaLuO₃ had a third too little. So a rise in κ that comes from adding either may not be real.", "atoms_in_the_cell": {"Hf": 21, "O": 68, "Zr": 13}, "density_g_per_cm3": 7.866, "youngs_modulus_gpa": 142.118, "mean_coordination": 6.471, "mean_bond_length_angstrom": 2.1, "formation_energy_ev_per_atom": -3.704, "bulk_modulus_gpa": 124.346, "shear_modulus_gpa": 54.264, "failures": [], "structure_from_the_learned_potential": {"cubic_cell_side_angstrom": 10.858, "positions_angstrom": {"Hf": [[3.965, 10.157, 4.371], [8.108, 6.032, 7.868], [3.71, 6.956, 6.244], [1.05, 4.594, 0.984], [0.668, 7.143, 8.926], [2.208, 1.634, 9.66], [2.877, 6.842, 3.158], [10.552, 10.343, 9.981], [6.914, 5.745, 0.495], [7.357, 8.626, 9.83], [9.443, 0.732, 2.374], [2.209, 9.687, 7.582], [5.341, 8.676, 1.467], [8.9, 4.713, 3.431], [3.514, 4.101, 4.298], [4.933, 10.741, 10.072], [9.855, 7.653, 1.879], [10.325, 3.938, 8.528], [0.574, 2.765, 4.305], [5.164, 3.195, 10.566], [2.834, 1.2, 1.868]], "O": [[2.091, 3.372, 5.674], [6.205, 6.903, 1.989], [6.116, 1.536, 9.724], [3.876, 9.94, 0.784], [8.053, 10.609, 6.866], [10.643, 8.874, 8.246], [9.988, 9.632, 2.533], [2.277, 5.919, 5.039], [4.608, 0.707, 2.952], [5.343, 3.098, 1.692], [7.311, 5.353, 4.747], [10.543, 5.748, 1.879], [0.914, 5.304, 7.593], [9.868, 5.968, 9.117], [6.183, 10.077, 8.605], [2.357, 4.963, 2.581], [9.03, 2.281, 9.112], [7.892, 0.522, 3.729], [10.284, 2.217, 5.77], [3.684, 3.144, 9.023], [7.826, 3.005, 4.323], [2.356, 8.356, 9.662], [9.892, 0.974, 0.431], [9.458, 6.807, 6.533], [6.446, 5.058, 7.5], [4.267, 4.637, 6.192], [1.871, 2.715, 0.63], [6.505, 9.944, 0.464], [2.174, 10.408, 5.677], [3.486, 6.035, 8.167], [0.004, 8.079, 4.972], [4.559, 5.984, 3.893], [0.938, 0.27, 8.646], [7.731, 1.759, 1.582], [8.617, 10.261, 9.528], [3.503, 7.498, 1.303], [2.495, 2.476, 3.364], [7.25, 6.544, 9.617], [5.342, 8.896, 3.44], [3.416, 0.139, 8.746], [0.321, 0.906, 3.437], [3.958, 1.484, 0.13], [5.643, 7.35, 5.936], [7.742, 8.171, 7.819], [8.126, 4.582, 1.587], [5.341, 10.703, 5.634], [8.335, 7.759, 0.588], [4.923, 5.254, 10.81], [1.54, 0.105, 0.329], [10.061, 3.007, 2.63], [2.366, 10.269, 2.84], [5.202, 3.019, 4.485], [7.19, 2.133, 6.814], [1.692, 7.665, 7.103], [7.084, 3.864, 10.336], [7.623, 8.635, 5.174], [1.222, 2.894, 8.417], [8.96, 4.306, 7.203], [10.423, 3.9, 10.606], [5.283, 8.055, 10.211], [3.116, 8.261, 4.616], [10.625, 4.739, 4.544], [1.758, 5.871, 10.442], [0.105, 8.522, 0.038], [4.041, 8.792, 7.217], [10.075, 10.446, 5.365], [8.628, 6.846, 3.272], [1.165, 7.998, 2.514]], "Zr": [[6.284, 1.95, 3.052], [6.15, 9.231, 6.684], [3.746, 6.721, 10.022], [8.744, 2.909, 0.294], [0.366, 6.243, 5.748], [0.718, 9.772, 4.114], [7.604, 0.982, 8.485], [9.294, 8.864, 6.36], [6.486, 3.895, 5.948], [6.635, 7.156, 4.084], [2.719, 4.131, 7.518], [8.605, 1.235, 5.478], [1.999, 9.019, 0.894]]}}, "structure_relaxed_by_dft": {"cubic_cell_side_angstrom": 10.833, "positions_angstrom": {"Hf": [[3.955, 10.026, 4.341], [8.123, 6.099, 7.995], [3.917, 6.747, 6.113], [0.87, 4.383, 1.001], [0.475, 7.092, 9.183], [2.042, 1.467, 9.646], [2.751, 6.688, 3.149], [10.315, 10.157, 10.2], [6.628, 5.69, 0.344], [7.537, 8.744, 9.805], [9.421, 1.002, 2.376], [2.295, 9.548, 7.625], [5.326, 8.531, 1.423], [8.983, 4.817, 3.18], [3.696, 3.958, 4.207], [4.875, 10.676, 9.985], [9.993, 7.846, 1.92], [10.244, 3.702, 8.113], [0.623, 2.991, 4.439], [4.937, 3.105, 10.549], [3.094, 1.307, 1.894]], "O": [[2.242, 3.279, 5.621], [6.474, 6.927, 1.929], [6.012, 1.502, 9.697], [3.911, 9.915, 0.824], [7.942, 10.593, 6.753], [9.853, 8.518, 8.787], [10.216, 9.907, 2.54], [2.24, 5.948, 5.115], [4.739, 0.587, 3.019], [4.854, 2.789, 1.775], [7.351, 5.318, 4.48], [10.43, 5.853, 1.693], [0.878, 5.076, 7.341], [9.927, 5.66, 8.935], [6.104, 10.008, 8.533], [2.156, 4.831, 2.659], [8.792, 2.382, 8.908], [7.923, 0.498, 3.741], [10.363, 2.558, 6.131], [3.631, 3.099, 8.98], [8.297, 2.963, 4.119], [2.508, 8.357, 9.658], [9.789, 1.055, 0.396], [9.348, 6.819, 6.531], [6.382, 5.262, 7.559], [4.331, 4.596, 6.118], [1.952, 2.686, 0.603], [6.394, 9.838, 0.34], [2.242, 10.262, 5.695], [3.359, 5.993, 8.056], [10.783, 8.218, 5.002], [4.482, 5.815, 3.761], [0.798, 10.704, 8.736], [7.678, 1.892, 1.565], [8.506, 10.537, 9.383], [3.487, 7.457, 1.367], [2.431, 2.393, 3.399], [7.816, 6.66, 9.97], [5.458, 8.845, 3.387], [3.35, 0.14, 8.643], [10.728, 1.158, 3.936], [3.827, 1.36, 10.8], [5.771, 7.275, 5.763], [7.526, 8.085, 7.81], [8.007, 4.615, 1.426], [5.201, 10.644, 5.694], [8.837, 8.78, 0.544], [4.655, 5.106, 0.056], [1.45, 0.074, 0.371], [10.329, 3.202, 2.334], [2.33, 10.402, 2.922], [5.49, 3.064, 4.46], [7.246, 2.151, 6.576], [1.146, 7.818, 7.376], [6.835, 3.85, 10.23], [7.742, 8.674, 5.192], [1.205, 2.709, 8.322], [8.667, 4.371, 6.987], [10.413, 3.721, 10.375], [5.459, 7.576, 10.315], [3.277, 8.109, 4.57], [10.598, 4.867, 4.492], [1.691, 5.785, 10.43], [0.368, 8.314, 0.118], [4.039, 8.534, 7.2], [10.244, 10.528, 5.838], [8.776, 6.979, 3.249], [1.181, 8.01, 2.628]], "Zr": [[6.357, 1.844, 3.111], [6.137, 9.167, 6.612], [3.602, 6.634, 9.952], [8.641, 2.967, 0.09], [0.335, 6.347, 5.788], [0.658, 9.956, 4.282], [7.402, 1.024, 8.307], [9.278, 8.879, 6.564], [6.752, 4.074, 5.999], [6.85, 7.255, 4.006], [2.699, 4.059, 7.465], [8.851, 1.289, 5.467], [2.058, 9.086, 1.028]]}}, "run_times": ["melt and quench on the learned potential PET-MAD-S 1.6 (with VASP's single points, to correct its pressure), 6 runs (99 to 102 atoms): 3,705 to 11,512 s each on 4 vCPUs (AMD EPYC, Intel Xeon).", "r²SCAN+rVV10 relaxation in VASP, 6 runs (99 to 102 atoms): 249 to 1,099 s each on 16 vCPUs (AMD EPYC, Intel Xeon).", "r²SCAN response to a field in VASP, 4 runs (99 to 102 atoms): 1,179 to 2,347 s each on 16 vCPUs (AMD EPYC, Intel Xeon).", "r²SCAN+rVV10 force constants in VASP, 4 runs (99 to 102 atoms): 622 to 971 s each on 16 vCPUs (AMD EPYC, Intel Xeon).", "r²SCAN+rVV10 elastic constants in VASP, 6 runs (99 to 102 atoms): 743 to 1,573 s each on 16 vCPUs (AMD EPYC, Intel Xeon).", "HSE06 levels in VASP, 4 runs (99 to 102 atoms): 200 to 284 s each on 16 vCPUs (AMD EPYC).", "r²SCAN optical spectrum in VASP, 4 runs (99 to 102 atoms): 529 to 824 s each on 16 vCPUs (AMD EPYC, Intel Xeon)."]}